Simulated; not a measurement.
{"formula": "Ta2VO6", "space_group": "P4_2/mnm", "property": "core-level binding energy in X-ray photoemission", "of": {"line": "O 1s"}, "method": {"name": "HSE06 without the valence electrons' spin–orbit coupling, with a core electron taken out of one atom in a supercell of 72 atoms, and the valence electrons relaxed (ΔSCF)", "program": "dft", "known_error": "In our tests without moments, this calculation in HSE06 missed 25 measured lines of B to Ti by 0.45 eV on average, mostly on the low side."}, "notes": ["The spins were started in the crystal's antiferromagnetic order, but without its U.", "Counted from the valence band's top, an energy tells as much of that top as of the atom's charge, and a spectrum that is counted from the Fermi level would lie higher.", "The sites of O are numbered as the structure lists them, and a value without a site is the mean over its atoms.", "The energies are the calculation's own, with no measured line to set their scale. In the supercell, the DFT code's search for a lower state of the electrons was off. Satellites, vibrations and surfaces are left out.", "The remaining notes are on the crystal's structure and ground state.", "In our tests on oxides, the gap in r²SCAN with a U missed measured ones by 0.5 eV on average, and was about as often too wide as too narrow.", "r²SCAN+U can choose the wrong magnetic order, or give one to a crystal that really has none."], "caution": "The crystal's structure or ground state is in some doubt; see the notes after the results.", "structure": {"cell": {"a": 4.778, "c": 9.149}, "sites": [["Ta", "4e", 0, 0, 0.3306], ["V", "2a", 0, 0, 0], ["O", "4f", 0.313, 0.313, 0], ["O", "8j", 0.2951, 0.2951, 0.3233]], "relaxed_in": "r²SCAN+U (U = 1 eV on V)", "starting_structure": "a measured one from the Crystallography Open Database"}, "values": {"binding_energy_from_the_valence_band_top_eV": 529.59, "binding_energy_from_the_valence_band_top_by_site_eV": {"O1": 529.57, "O2": 529.61}, "counted_from": "the valence band's top"}, "ground_state": {"method": "r²SCAN+U", "program": "dft", "energy_above_hull_meV_per_atom": 0, "magnetic_order": "antiferromagnetic"}, "notes_on_the_results": {"notes": ["The same calculation in plain r²SCAN gives a mean of 530.96 eV. Part of that difference is the core's own, and alike in all of the element's crystals.", "The hole leaves the supercell charged. The DFT code adds 0.30 eV for its periodic images, with the electrons' permittivity of 7.0 to 8.1 that it gives in PBEsol+U.", "The remaining notes are on the crystal's structure and ground state.", "Its volume ends 5% larger than in the measured structure from which it began, which is beyond the usual error.", "The lowest calculated mixture of competing phases rests on the fitted energy of V, with which that metal's compounds are usually off by 0.1 eV for each of its atoms, and seldom by over 0.3. Alloys and other metal-rich compounds of V are left out in r²SCAN+U, and one of them might lower the mixture."]}, "run_times": {"this_property": ["HSE06 single point (36 atoms, 32 k-points, spin-polarised): 1.9 min on 16 vCPUs (AMD EPYC).", "PBEsol+U DFPT permittivity and Born charges with their ground state (36 atoms, 72 k-points, further k-points of its own for the field's response, spin-polarised): 2.4 min on 16 vCPUs (AMD EPYC).", "pydefect, image-charge correction: 2 s on 4 vCPUs (AMD EPYC).", "HSE06 ΔSCF core-level binding energy from a ground state and a core-hole run, 2 runs (72 atoms, 16 k-points, spin-polarised): 36 to 71 min each on 32 vCPUs (Intel Xeon).", "r²SCAN+U single point (36 atoms, 32 k-points, spin-polarised): 20 s on 16 vCPUs (AMD EPYC).", "r²SCAN single point (36 atoms, 32 k-points, spin-polarised): 15 s on 16 vCPUs (AMD EPYC).", "r²SCAN ΔSCF core-level binding energy from a ground state and a core-hole run, 2 runs (72 atoms, 16 k-points, spin-polarised): 3.7 to 5.0 min each on 16 vCPUs (AMD EPYC).", "Together these used 61 vCPU-hours."]}}